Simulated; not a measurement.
{"formula": "C15H15NSe2", "space_group": "P-1", "property": "point defect", "of": {"defect": "P on N's site"}, "method": {"name": "r²SCAN+rVV10 supercell at one k-point, searched from several starting structures in PBEsol, relaxed in VASP, given its energies by single points in our DFT code, corrected for its size, and set against HSE06's band edges", "program": "VASP 6.6.1 for the supercells' structures, with our DFT code for their energies, our DFT code for the band edges and the permittivity, and pydefect 0.10.1 for the correction", "known_error": "This sort of defect wasn't checked systematically, but donors' levels deeper than 0.1 eV were 0.4 eV from measured ones on average, and anion vacancies' 0.6 eV; formation energies were 0.5 eV off for Schottky and Frenkel pairs, nearly all in halides, and a like calculation of neutral oxygen vacancies was 0.8 eV off. All those tests but the oxygen vacancies' had VASP's energies for the supercells, and not our DFT code's. The cells weren't relaxed again in our DFT code, which would usually change the energies only slightly. A capture's relaxation and emission peak are more sensitive to that."}, "notes": ["Charges from +2 to −2 were calculated, in a supercell of 132 atoms whose images lie 10.2 Å apart. There, at one mean-value k-point, away from Γ, VASP relaxed 17 defect structures with PBEsol, and then, with r²SCAN+rVV10, the best at each charge that the defect held. A relaxation stops, often at its first step in the second functional, once it is predicted to gain under 4 meV more in the first or 8 meV in the second, and that gain is counted. One that runs out of steps may have up to 50 meV left. The size correction (after Kumagai and Oba) uses a static permittivity of 2.8 to 3.9 by axis.", "The remaining notes are on the crystal's structure and ground state.", "In a crystal of molecules, the gap in r²SCAN+rVV10 was typically 35 to 45% narrower than by G₀W₀ in our tests."], "caution": "Some of these results are doubtful; see the notes after them.", "values": {"host_band_gap_eV": 3.8, "stable_charges": [1, 0, -1], "transition_levels": [{"charges": "+1/0", "above_valence_band_eV": 0.12, "below_conduction_band_eV": 3.67}, {"charges": "0/-1", "above_valence_band_eV": 3.41, "below_conduction_band_eV": 0.39}], "formation_energy_with_fermi_level_at_valence_band_top_eV": {"+2": 3.25, "+1": 2.26, "0": 2.39, "-1": 5.8, "-2": 9.7}, "formation_energy_with_fermi_level_in_mid_gap_eV": 2.39, "growth_for_these_energies": {"chemical_potentials_from_elements_at_0_K_eV": {"P": -0.89, "N": -0.49}, "in_equilibrium_with": ["the phases into which the crystal would decompose, in its place", "elemental C", "solid CH₄ from the Materials Project", "solid NH₃ from the Materials Project", "solid P₃N₉H₁₂ from the Materials Project"]}, "unpaired_electrons": {"+1": 1, "0": 0, "-1": 1}, "capture_of_a_carrier": {"charge_before": -1, "captures": "hole", "zero_phonon_line_eV": 3.41, "relaxation_energy_eV": 1.42, "mean_phonon_energy_meV": 25, "huang_rhys_factor": 56.9, "classical_barrier_to_nonradiative_capture_eV": 0.7, "emission_peak_if_radiative_eV": 1.99, "emission_width_at_300_K_eV": 0.66}}, "structure": {"cell": {"a": 8.255, "b": 8.909, "c": 9.431, "alpha": 100.81, "beta": 90.06, "gamma": 107.46}, "sites": [["C", "2i", 0.0309, 0.3075, 0.1074], ["C", "2i", 0.037, 0.25, 0.683], ["C", "2i", 0.1251, 0.7986, 0.4089], ["C", "2i", 0.1217, 0.14, 0.6998], ["C", "2i", 0.16, 0.2612, 0.1856], ["C", "2i", 0.1851, 0.4888, 0.3989], ["C", "2i", 0.2065, 0.1264, 0.1227], ["C", "2i", 0.2355, 0.349, 0.3225], ["C", "2i", 0.2478, 0.4597, 0.8199], ["C", "2i", 0.2799, 0.1973, 0.7749], ["C", "2i", 0.3037, 0.6325, 0.8963], ["C", "2i", 0.3242, 0.0767, 0.1917], ["C", "2i", 0.3453, 0.3595, 0.835], ["C", "2i", 0.3536, 0.2973, 0.3908], ["C", "2i", 0.398, 0.1625, 0.327], ["H", "2i", 0.0192, 0.2553, -0.0078], ["H", "2i", 0.05, 0.4705, 0.3788], ["H", "2i", 0.0568, 0.4372, 0.125], ["H", "2i", 0.0652, 0.0135, 0.6542], ["H", "2i", 0.1007, 0.7665, 0.5151], ["H", "2i", 0.1502, 0.0595, 0.0168], ["H", "2i", 0.1884, 0.9273, 0.4253], ["H", "2i", 0.2186, 0.5144, 0.5146], ["H", "2i", 0.2734, 0.6415, 1.0102], ["H", "2i", 0.3509, 0.1156, 0.7876], ["H", "2i", 0.3574, 0.9716, 0.1389], ["H", "2i", 0.4093, 0.3623, 0.4975], ["H", "2i", 0.4408, 0.6867, 0.8935], ["H", "2i", 0.469, 0.4074, 0.8931], ["H", "2i", 0.4893, 0.1259, 0.3842], ["N", "2i", 0.0992, 0.4052, 0.7436], ["Se", "2i", 0.1986, 0.7715, 0.8175], ["Se", "2i", 0.2927, 0.6931, 0.331]], "relaxed_in": "r²SCAN+rVV10", "starting_structure": "a measured one from the Crystallography Open Database"}, "ground_state": {"method": "r²SCAN+rVV10", "program": "our DFT code", "energy_above_hull_meV_per_atom": 176, "magnetic_order": "none"}, "notes_on_the_results": {"notes": ["Aligned by the mean electrostatic potential, HSE06's valence-band top lies 0.46 eV below r²SCAN+rVV10's, and its conduction-band bottom 0.43 eV above r²SCAN+rVV10's, whose gap is 2.92 eV with the supercell's settings. Unless it is said below, a deep level stays put while those edges move, so its depth changes by that edge's shift.", "The formation energies and levels are from single points in our DFT code with r²SCAN+rVV10, at the same k-point, on the structures that VASP relaxed: the perfect cell's and the defect's at charges of +2, +1, 0, −1 and −2. The elements' energies are our DFT code's too, as the chemical potentials are. The structures, the spins, the orbitals that decide which states count and the relaxation that follows a capture are VASP's. So are r²SCAN's own gap and band edges above.", "At a charge of 0, it has 2 C at 1.71 Å, where N had 2 C at 1.33 Å, and lies 0.4 Å off the site. At a charge of −1, with one unpaired electron and 42% of the atoms' spin on two C, it has 2 C at 1.73 Å, where N had 2 C at 1.33 Å, and lies 0.4 Å off the site. At a charge of +1, with one unpaired electron and 81% of the atoms' spin on two Se and one P, it has 2 C at 1.72 Å, where N had 2 C at 1.33 Å, and lies 0.3 Å off the site.", "By these energies the crystal can't form from H₂ and N₂ at 1000 K and 1 bar (−0.71 eV for H and −1.03 eV for N), so, of the growths that its competing phases allow, the one that needs the least of those gases is taken, whether or not it is the best. These energies put the crystal 176 meV per atom above its competing phases of other formulas, so it is taken as level with them, which narrows the chemical potentials' range or fixes them.", "At a charge of −1 the defect can capture a hole from the valence-band top, which frees 3.41 eV. The atoms then move, by 7.9 amu^½ Å in mass-weighted distance, and give 1.42 eV to phonons, so the emission peaks at 1.99 eV. Of that relaxation, 0.02 eV is the correction for the cell's size, mostly for the ions' polarisation beyond it. The motion and its forces are only those within the cell. By the forces that set off that motion, the phonons' mean energy is 25 meV, and so the Huang–Rhys factor is 57. That makes the band 0.44 eV wide at half its height in the cold, and 0.66 eV at 300 K. The two states' parabolas cross 0.70 eV up, which is the classical barrier to capture without light. Any error in HSE06's gap passes into these energies. Stiff modes rule the phonons' mean energy, so the Huang–Rhys factor is a lower bound. In our tests in GaN, this method's emission peaks were 0.15 to 0.9 eV too low.", "At a charge of +2 at least one starting structure didn't settle, or rearranged the whole cell, and is left out.", "No growth is in equilibrium with so unstable a crystal. Its own atoms' chemical potentials are on average 0.18 eV higher than those that are used, and one element's may be many times that, which would shift the formation energies, but not the levels. The supercell's shape and volume were held, and the strain around this P reaches its images, so the formation energies may be too high or too low.", "At a charge of +2 and −2, where it isn't stable, the last carriers may be the band's own, which only so small a cell holds near the defect. The size correction reaches 2.1 eV, so the energy at a charge of +2 and −2 is less sure. The level (+1/0) lies inside r²SCAN's own valence band, and would leave the gap if it moved with that edge to HSE06's. The level (0/−1) lies inside r²SCAN's own conduction band, and would leave the gap if it moved with that edge to HSE06's. An electron that might trap itself beside it wasn't sought. Only the nearest neighbours are listed, so longer bonds may be left out. HSE06 often makes so wide a gap too narrow, by a few tenths of an eV or, in the widest, by over 2 eV, so levels may lie further from one edge or both than is given, and one just inside the true gap may be missed. The edges' error also passes into the formation energies of charged states, and of those with a shallow or localised carrier."]}, "run_times": {"this_property": ["Our DFT code, r²SCAN single point, 2 runs (66 atoms): 17 s (18 k-points) and 37 s (64 k-points) on 16 vCPUs (Intel Xeon).", "Our DFT code, r²SCAN single point with band energies, 3 runs (66 atoms): from 22 s (18 k-points, bands at 31 k-points) to 30 s (36 k-points, bands at 4 k-points) on 16 vCPUs, summing to 77 s.", "Our DFT code, HSE06 single point with band energies (66 atoms, 18 k-points, bands at 5 k-points): 11 min on 32 vCPUs (Intel Xeon).", "Our DFT code, r²SCAN DFPT Γ-point phonons, permittivity and Born charges with their ground state (66 atoms, 18 k-points, further k-points of its own for the field's response): 5.4 min on 16 vCPUs (Intel Xeon).", "pydefect, finite-size charge corrections, 19 runs: 2 to 4 s each on 4 vCPUs, summing to 47 s.", "Our DFT code, r²SCAN+rVV10 single point, 6 runs (132 atoms, 1 k-point): from 24 s to 3.0 min (spin-polarised, charged cell) on 4 vCPUs (Intel Xeon), summing to 6.5 min.", "Our DFT code, r²SCAN+rVV10 single point with band energies (66 atoms, 36 k-points, bands at 4 k-points): 46 s on 4 vCPUs (Intel Xeon).", "Its runs, timed or not, include those on the perfect crystal, and any on an element, but not those behind its hull of competing phases."]}}